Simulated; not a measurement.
{"formula": "KH2C10O8S4", "space_group": "P-1", "property": "electric field gradients and quadrupole couplings", "method": {"name": "r²SCAN", "program": "dft", "known_error": "In our tests on 74 crystals, 83 quadrupole couplings of various elements lay typically 10% from the measured ones, and within 25% four times in five, though small ones can be far off."}, "notes": ["The gradients are for atoms at rest. Vzz is the tensor's principal value of largest size. A coupling is the size of eQVzz/h, for the isotope's tabulated quadrupole moment Q (Stone, IAEA, INDC(NDS)-0833, 2021). A site's number counts its element's sites in the structure's order.", "Our tests had no ²H. Where water or a CH₃, NH₃ or NH₄ group turns, a measured coupling is an average, and can be far smaller."], "caution": "Some of these results are doubtful; see the notes after them.", "values": {"sites": {"K": {"Vzz_1e21_V_per_m2": -0.85, "asymmetry": 0.46, "Vzz_axis": "at 13° to its shortest bond (to O)", "isotope": "39K", "quadrupole_coupling_size_MHz": 1.24, "highest_NQR_line_MHz": 0.64}, "H": {"Vzz_1e21_V_per_m2": 0.47, "asymmetry": 0.98, "isotope": "2H", "quadrupole_coupling_size_MHz": 0.033, "highest_NQR_line_MHz": 0.033}, "C1": {"Vzz_1e21_V_per_m2": 1.15, "asymmetry": 0.92}, "C2": {"Vzz_1e21_V_per_m2": 2.96, "asymmetry": 0.55}, "C3": {"Vzz_1e21_V_per_m2": -2.33, "asymmetry": 0.16}, "C4": {"Vzz_1e21_V_per_m2": -2.12, "asymmetry": 0.11}, "C5": {"Vzz_1e21_V_per_m2": 3.02, "asymmetry": 0.39}, "O1": {"Vzz_1e21_V_per_m2": 11.4, "asymmetry": 0.27, "isotope": "17O", "quadrupole_coupling_size_MHz": 7.06, "highest_NQR_line_MHz": 2.09}, "O2": {"Vzz_1e21_V_per_m2": -14.3, "asymmetry": 0.14, "isotope": "17O", "quadrupole_coupling_size_MHz": 8.86, "highest_NQR_line_MHz": 2.65}, "O3": {"Vzz_1e21_V_per_m2": 10.7, "asymmetry": 0.71, "isotope": "17O", "quadrupole_coupling_size_MHz": 6.61, "highest_NQR_line_MHz": 1.83}, "O4": {"Vzz_1e21_V_per_m2": -13.9, "asymmetry": 0.26, "isotope": "17O", "quadrupole_coupling_size_MHz": 8.6, "highest_NQR_line_MHz": 2.55}, "S1": {"Vzz_1e21_V_per_m2": 17.7, "asymmetry": 0.54, "isotope": "33S", "quadrupole_coupling_size_MHz": 29.7, "highest_NQR_line_MHz": 15.6}, "S2": {"Vzz_1e21_V_per_m2": 17.8, "asymmetry": 0.59, "isotope": "33S", "quadrupole_coupling_size_MHz": 29.9, "highest_NQR_line_MHz": 15.8}}}, "structure": {"cell": {"a": 5.259, "b": 5.864, "c": 11.328, "alpha": 88.75, "beta": 85.54, "gamma": 84.88}, "sites": [["K", "1a", 0, 0, 0], ["H", "2i", 0.2449, 0.448, 0.8619], ["C", "2i", 0.0918, 0.5084, 0.4527], ["C", "2i", 0.3327, 0.2232, 0.7294], ["C", "2i", 0.3843, 0.4358, 0.2648], ["C", "2i", 0.4573, 0.6298, 0.3112], ["C", "2i", 0.4835, 0.3078, 0.1541], ["O", "2i", 0.1895, 0.2835, 0.8235], ["O", "2i", 0.3062, 0.0571, 0.6693], ["O", "2i", 0.3136, 0.6302, 0.9022], ["O", "2i", 0.3602, 0.1502, 0.1274], ["S", "2i", 0.1348, 0.3104, 0.3408], ["S", "2i", 0.2899, 0.7284, 0.4403]], "relaxed_in": "r²SCAN", "starting_structure": "a calculated one from the Materials Cloud three-dimensional crystals database, as copied in the data set Massive Atomic Diversity"}, "ground_state": {"method": "r²SCAN", "program": "dft", "energy_above_hull_meV_per_atom": 212, "magnetic_order": "none"}, "notes_on_the_results": {"notes": ["At H, C1, C2, C3, C4, C5, O1, O2, O3, O4, S1 and S2, a coarser mesh of k-points may change the gradient by up to a quarter, or by 0.04 × 10²¹ V/m² where it is small.", "Where the asymmetry is near 1, Vzz's sign and axis say little.", "The remaining notes are on the crystal's structure and ground state.", "The ground state's Fermi level lies about 0.3 eV above a gap of about 1.5 eV, with 1 electron between them for every 25 atoms, and about 0.3 eV below a gap of about 1.1 eV, with 1 hole between them for every 25 atoms."]}, "run_times": {"this_property": ["r²SCAN single point with electric field gradients, 2 runs (25 atoms): 17 s (160 k-points) and 22 s (320 k-points) on 16 vCPUs (AMD EPYC)."]}}